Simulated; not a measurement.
{"material": "amorphous SiO₂", "defect": "La in place of Si", "method": "These results are calculated by density functional theory, in the hybrid HSE06 unless a key names another functional. The film is modelled by 6 periodic cells, with no surface, which were chosen from 12 for a low energy, a wide gap and few dangling bonds. First the learned potential PET-MAD-S 1.6 quenched them from the melt at about 80 K/ps, with springs to keep hot anions from pairing. r²SCAN then aged each by keeping whichever of over 100 local disturbances lowered it, and r²SCAN+rVV10 relaxed it to zero stress. Plain r²SCAN then relaxed its atoms once more. Each site is a random Si atom of a cell. The film only relaxes about the defect, and isn't melted or annealed with it, so an impurity that was there during growth may be bonded otherwise. Our plane-wave PAW DFT code relaxed each charge at fixed volume and spin, first in r²SCAN (500 eV) from distorted starts and from the neighbouring charges' structures, and then in HSE06 (450 eV) from the best of those, at the k-point (¼, ¼, ¼), with Γ too for the band edges. Spin–orbit coupling and zero-point motion are left out. Charged cells have Kumagai and Oba's correction, and vertical levels that of Gake et al., both in our own code, with the film's dielectric constants from perturbation theory in r²SCAN, at Γ in one to three of its cells.", "known_error": "In our tests, mostly on vacancies, H and main-group guests in oxides and nitrides, a site's thermodynamic level in HSE06 moved by 0.05 eV in VASP at the same structures (root mean square), by 0.2 in a cell four times as large, and by 0.2 with 60% more starts, which moved a mean of six sites by 0.1. Most hardly moved, and a few by 1 eV or more. Those starts moved HSE06's vertical levels by 0.4 eV, and formation energies in both HSE06 and r²SCAN by 0.2, apart from two sites in Si₃N₄. Where we compared them, HSE06's gaps of such cells lay from about 1.5 eV under measured ones (SiO₂ and AlN) to about 1 over (Nb₂O₅), so whether a level near an edge is in a real film's gap isn't settled.", "check_against_measurements": "In HSE06, eleven vertical levels in amorphous oxides were 0.9 eV from measured absorption, photoemission and detrapping energies (root mean square), which misses our bar of 0.6, though an absorption also has the attraction that these leave out. The error in a change was 1.2 eV, against 2.1 for predicting none. HSE06's thermodynamic levels in two silicate glasses failed against redox potentials in melts: under 80% of pairs were in order, and changes were worse than predicting none. A melt compensates each charge and these cells don't, and the errors follow the defect's charge, by about 1 eV for each unit.", "warnings": ["Some of these results are doubtful; see the notes after them."], "definitions": "A level is the Fermi level at which two relaxed charges are equal in energy, whatever barrier lies between them. A vertical level keeps the atoms of its first charge, and has no attraction between electron and hole. Each method's edges are its own highest filled and lowest empty levels of the same cell with nothing added. They can be tail states, and they and the film's own traps can lie on the miscoordinated atoms that a fast quench leaves. U is the level at which a charge gains an electron less that at which it loses one. It is given only at sites where every carrier is on or beside the defect, and the spin on the La changes in both steps with no bond between anions made or broken, so its mean needn't be the difference of the mean levels. A carrier counts as spread if under about half of it lies in a sphere of 15 atoms' volume. So small a cell can't hold a shallow, hydrogen-like state. A state with no unpaired electron is spin-restricted. Each method has its own state of each charge, which is the lowest that it found, except that one with a spread carrier has to be 0.7 eV lower to count, and one with a carrier trapped elsewhere 0.5 eV. Charges that weren't tried can be lower, as the film itself can trap further carriers. A bond is any contact within 0.45 Å of the covalent radii's sum that no third atom bridges at over 80°. Formation energies have the Fermi level at the method's own valence edge, and exchange atoms with double hcp La and Si. They leave out what the glass itself gained, where undoing the defect shows a gain. If the La held all the change, its formal valence would be the charge plus 4. An atom's spin or share is that in its Voronoi cell.", "charges_tried": ["0", "−1"], "site": "1 of 6", "place_angstrom": [1.83, 1.63, 0.7], "bonds_of_the_Si_that_was_there_in_r2scan": "O at 1.61, O at 1.61, O at 1.62, O at 1.62 Å", "the_host_cells_atoms_by_number_of_bonds_in_r2scan": {"O": {"2": 72}, "Si": {"4": 36}}, "structure_before_relaxing_made_from_the_r2scan_host": {"lattice_angstrom": [[11.376, -0.183, 0.083], [-0.183, 11.779, 0.377], [0.083, 0.377, 11.96]], "positions_angstrom": {"O1": [1.97, 9.82, 11.91], "O2": [2.3, 9.64, 4.19], "O3": [10.48, 2.21, 10.49], "O4": [1.3, 4.61, 3.98], "O5": [5.87, 3.27, 6.01], "O6": [4.55, 8.43, 3.78], "O7": [4.61, 11.02, 4.01], "O8": [11.03, 9.3, 10.87], "O9": [1.16, 7.24, 3.78], "O10": [1.61, 10.75, 9.49], "O11": [3.93, 6.27, 11.7], "O12": [4.97, 10.13, 6.44], "O13": [10.45, 5.49, 7.13], "O14": [9.49, 6.19, 12.12], "O15": [6.29, 6.56, 4.25], "O16": [8.74, 8.62, 4.32], "O17": [3.85, 6.69, 9.14], "O18": [0.23, 9.35, 2.57], "O19": [5.28, 1.68, 1.22], "O20": [6.49, 10.69, 10.13], "O21": [9.2, 9.83, 6.56], "O22": [8.81, 4.47, 2.39], "O23": [4.32, 10.02, 8.95], "O24": [0.41, 2.1, 4.07], "O25": [6.4, 5.69, 6.76], "O26": [2.71, 11.08, 7.15], "O27": [5.01, 6.68, 1.91], "O28": [6.47, 3.86, 8.61], "O29": [10.86, 10.85, 0.69], "O30": [0.01, 9.15, 5.22], "O31": [6.12, 5.9, 10.27], "O32": [1.33, 6.48, 8.06], "O33": [1.57, 1.25, 7.79], "O34": [4.58, 4.18, 1.63], "O35": [8.68, 10.7, 11.4], "O36": [2.53, 0.57, 12.23], "O37": [7.26, 2.81, 3.79], "O38": [0.4, 1.68, 1.44], "O39": [8.39, 0.94, 9.36], "O40": [8.34, 3.88, 6.79], "O41": [9.13, 7.06, 2.36], "O42": [0.98, 3.34, 6.29], "O43": [11.14, 4.56, 11.08], "O44": [3.51, 9.99, 1.9], "O45": [5.22, 8.38, 10.73], "O46": [10.27, 3.97, 5.01], "O47": [10.62, 11.44, 3.35], "O48": [2.98, 8.46, 7.41], "O49": [6.85, 8.41, 2.46], "O50": [8.49, 4.7, 10.19], "O51": [8.59, 6.02, 5.35], "O52": [1.84, 8.19, 9.87], "O53": [10.85, 8.11, 7.69], "O54": [10.34, 6.46, 9.56], "O55": [6.0, 0.86, 5.24], "O56": [10.48, 1.89, 7.87], "O57": [2.49, 5.82, 1.98], "O58": [6.36, 3.37, 11.1], "O59": [7.77, 2.43, 1.17], "O60": [2.82, 2.29, 1.79], "O61": [9.56, 1.97, 2.91], "O62": [0.11, 10.85, 7.28], "O63": [9.08, 9.69, 2.03], "O64": [10.58, 11.65, 9.97], "O65": [0.95, 3.55, 8.92], "O66": [7.04, 0.82, 11.59], "O67": [11.23, 5.51, 2.11], "O68": [4.67, 2.54, 3.69], "O69": [4.29, 10.86, 11.42], "O70": [7.08, 10.49, 5.05], "O71": [1.66, 2.88, 11.32], "O72": [7.17, 8.11, 6.27], "Si73": [8.43, 8.43, 2.76], "Si74": [10.99, 1.27, 2.9], "Si75": [2.52, 7.44, 8.6], "Si76": [9.83, 5.47, 10.72], "Si77": [10.29, 10.69, 11.25], "Si78": [5.08, 9.95, 10.34], "Si79": [6.75, 4.14, 7.05], "Si80": [5.96, 2.37, 4.67], "Si81": [9.43, 4.84, 6.08], "Si82": [3.73, 9.78, 3.46], "Si83": [5.6, 11.08, 5.29], "Si84": [8.33, 2.94, 2.59], "Si85": [7.11, 6.62, 5.65], "Si86": [11.09, 6.58, 8.14], "Si87": [2.96, 10.51, 0.49], "Si88": [1.41, 11.43, 8.04], "Si89": [4.35, 2.66, 2.11], "Si90": [10.75, 9.39, 6.72], "Si91": [0.4, 3.38, 10.44], "Si92": [3.75, 9.9, 7.46], "Si93": [4.8, 6.82, 10.46], "Si94": [0.4, 3.55, 4.8], "Si95": [1.25, 9.54, 10.5], "Si96": [0.92, 8.83, 3.95], "Si97": [9.98, 1.26, 9.28], "Si98": [6.57, 1.88, 0.26], "Si99": [9.66, 5.68, 1.75], "Si100": [1.19, 5.85, 2.94], "Si101": [0.66, 2.57, 7.66], "Si102": [8.03, 9.31, 5.59], "Si103": [5.67, 7.51, 3.1], "Si104": [7.53, 11.69, 10.82], "Si105": [10.56, 10.31, 2.19], "Si106": [3.94, 5.63, 1.33], "Si107": [6.88, 4.48, 10.05], "La108": [1.83, 1.63, 0.7]}}, "gap_in_hse06_ev": 7.56, "gap_in_r2scan_ev": 6.42, "levels": [{"charges": "0/−1", "above_valence_edge_in_hse06_ev": 2.42, "below_conduction_edge_in_hse06_ev": 5.14, "above_valence_edge_in_r2scan_ev": 1.68, "notes_on_hse06": ["Here the spin changes on the atoms beside the La, and hardly on the La itself."]}], "vertical_levels": [{"from_charge": "0", "to_charge": "−1", "above_valence_edge_in_hse06_ev": 4.78, "below_conduction_edge_in_hse06_ev": 2.79}, {"from_charge": "−1", "to_charge": "0", "above_valence_edge_in_hse06_ev": 1.3, "below_conduction_edge_in_hse06_ev": 6.26}], "states_in_hse06": [{"charge": "0", "unpaired_electrons": 1, "carriers": "on or beside the defect", "lowest_of_the_charges_tried_at_fermi_levels": "below 2.42 eV", "formation_energy_in_r2scan_ev": 2.23, "bonds_of_the_added_La": "O at 2.19, O at 2.20, O at 2.40, O at 2.40, O at 2.63, O at 2.95, O at 3.00 Å", "atoms_with_most_spin": [{"atom": "O60", "spin": 0.59, "from_the_added_atom_angstrom": 2.4, "bonds": "Si at 1.64, La at 2.40 Å"}, {"atom": "O36", "spin": 0.39, "from_the_added_atom_angstrom": 2.4, "bonds": "Si at 1.61, La at 2.40 Å"}], "other_minima": [{"uncorrected_energy_over_this_in_hse06_ev": 0.15, "unpaired_electrons": 1}, {"uncorrected_energy_over_this_in_hse06_ev": 0.5, "unpaired_electrons": 1}], "unpaired_electrons_tried_in_either_method": [1], "starts": {"HSE06": 3, "r²SCAN": 9}, "largest_force_ev_per_angstrom": 0.016, "relaxed_positions_of_atoms_that_moved_over_0.15_angstrom": {"O1": [2.1, 10.62, 11.65], "O2": [2.3, 9.32, 4.22], "O3": [10.72, 2.5, 10.49], "O4": [1.3, 4.47, 3.79], "O6": [4.48, 8.23, 3.36], "O7": [4.52, 10.77, 4.08], "O8": [11.21, 9.4, 11.02], "O9": [0.96, 7.08, 3.71], "O10": [1.43, 10.65, 9.14], "O11": [4.15, 6.4, 11.82], "O12": [5.06, 10.15, 6.58], "O13": [10.38, 5.73, 7.24], "O14": [9.34, 6.09, 12.11], "O15": [6.17, 6.63, 4.5], "O16": [8.59, 8.49, 4.32], "O17": [3.67, 6.54, 9.26], "O19": [5.57, 1.7, 1.43], "O20": [6.65, 10.69, 10.02], "O21": [9.17, 9.97, 6.39], "O23": [4.31, 10.26, 9.08], "O24": [0.24, 2.05, 4.26], "O25": [6.44, 5.64, 6.91], "O27": [5.14, 5.98, 2.21], "O28": [6.51, 3.62, 8.58], "O29": [10.81, 10.9, 0.88], "O31": [6.01, 5.66, 10.16], "O32": [1.1, 6.82, 8.38], "O34": [3.99, 3.8, 1.39], "O36": [3.74, 0.81, 11.96], "O37": [7.03, 2.93, 3.64], "O38": [-0.03, 1.99, 1.65], "O39": [8.61, 1.0, 9.51], "O41": [9.3, 6.95, 2.39], "O43": [11.11, 5.02, 10.57], "O44": [3.26, 10.04, 1.92], "O45": [5.48, 8.2, 10.27], "O46": [10.38, 4.17, 5.1], "O47": [10.5, 11.43, 3.47], "O48": [3.06, 8.51, 7.64], "O49": [6.88, 7.99, 2.34], "O52": [2.12, 8.39, 10.18], "O53": [10.76, 8.42, 7.75], "O54": [9.88, 6.89, 9.54], "O55": [5.93, 0.83, 5.09], "O56": [10.63, 1.89, 7.95], "O58": [6.48, 3.25, 11.14], "O59": [8.02, 2.29, 1.15], "O60": [3.02, 1.35, 1.92], "O61": [9.26, 1.82, 3.37], "O62": [0.13, 11.06, 6.92], "O64": [10.81, 11.87, 10.32], "O65": [1.09, 3.7, 8.73], "O67": [11.27, 5.37, 1.89], "O68": [4.52, 2.59, 3.72], "O69": [4.73, 10.23, 11.69], "O71": [1.7, 3.59, 11.24], "O72": [7.22, 8.13, 6.43], "Si73": [8.42, 8.23, 2.75], "Si74": [10.76, 1.29, 3.09], "Si75": [2.48, 7.54, 8.82], "Si76": [9.64, 5.67, 10.59], "Si77": [10.37, 10.73, 11.39], "Si78": [5.32, 9.81, 10.25], "Si82": [3.66, 9.6, 3.4], "Si85": [7.08, 6.63, 5.81], "Si86": [10.88, 6.9, 8.25], "Si87": [3.43, 10.6, 0.44], "Si88": [1.42, 11.49, 7.78], "Si89": [4.28, 2.38, 2.12], "Si90": [10.71, 9.53, 6.59], "Si91": [0.53, 3.85, 10.24], "Si95": [1.39, 9.78, 10.47], "Si96": [0.86, 8.67, 3.94], "Si97": [10.17, 1.41, 9.42], "Si98": [6.73, 1.79, 0.33], "Si100": [1.15, 5.75, 2.81], "Si103": [5.67, 7.2, 3.09], "Si105": [10.46, 10.27, 2.36], "Si106": [3.9, 5.41, 1.34], "Si107": [6.87, 4.31, 10.0], "La108": [1.4, 1.22, 0.16]}}, {"charge": "−1", "unpaired_electrons": 0, "lowest_of_the_charges_tried_at_fermi_levels": "above 2.42 eV", "formation_energy_in_r2scan_ev": 3.91, "correction_included_in_hse06_ev": 0.23, "bonds_of_the_added_La": "O at 2.20, O at 2.21, O at 2.31, O at 2.32, O at 2.76 Å", "unpaired_electrons_tried_in_either_method": [0], "starts": {"HSE06": 2, "r²SCAN": 8}, "largest_force_ev_per_angstrom": 0.029, "relaxed_positions_of_atoms_that_moved_over_0.15_angstrom": {"O2": [2.35, 9.49, 4.2], "O3": [10.67, 2.31, 10.4], "O6": [4.45, 8.4, 3.2], "O7": [4.61, 10.86, 4.12], "O11": [4.07, 6.44, 11.77], "O12": [5.02, 10.25, 6.63], "O13": [10.34, 5.76, 7.01], "O15": [6.04, 6.8, 4.51], "O17": [3.69, 6.54, 9.16], "O19": [5.3, 1.64, 1.38], "O22": [8.91, 4.36, 2.33], "O23": [4.3, 10.08, 9.16], "O24": [0.24, 2.15, 3.96], "O26": [2.76, 11.15, 7.27], "O27": [5.19, 6.16, 2.12], "O28": [6.58, 3.63, 8.57], "O31": [5.95, 5.56, 10.19], "O32": [1.19, 6.62, 8.06], "O34": [4.12, 3.93, 1.44], "O36": [3.43, 0.4, 11.28], "O37": [7.08, 3.04, 3.72], "O38": [-0.27, 2.07, 1.33], "O39": [8.45, 0.97, 9.55], "O41": [9.26, 6.96, 2.44], "O42": [0.94, 3.22, 6.14], "O43": [11.06, 4.79, 10.84], "O44": [3.3, 10.4, 1.93], "O45": [5.58, 8.08, 10.23], "O46": [10.31, 4.15, 4.95], "O48": [3.04, 8.52, 7.54], "O49": [6.92, 8.14, 2.4], "O51": [8.42, 6.0, 5.24], "O53": [10.82, 8.32, 7.76], "O54": [10.05, 6.61, 9.46], "O57": [2.53, 5.98, 1.98], "O58": [6.37, 3.13, 11.09], "O60": [2.76, 1.75, 2.11], "O61": [9.2, 1.8, 3.27], "O62": [0.16, 10.99, 7.2], "O65": [0.72, 3.79, 8.59], "O66": [6.99, 0.66, 11.72], "O67": [11.3, 5.46, 1.97], "O68": [4.56, 2.66, 3.76], "O69": [4.73, 9.94, 11.79], "O71": [1.78, 3.4, 10.95], "O72": [7.29, 8.12, 6.44], "Si74": [10.7, 1.38, 2.84], "Si76": [9.69, 5.57, 10.65], "Si78": [5.32, 9.68, 10.33], "Si86": [10.96, 6.75, 8.12], "Si87": [3.32, 10.37, 0.31], "Si89": [4.14, 2.48, 2.19], "Si91": [0.44, 3.69, 10.19], "Si92": [3.79, 9.97, 7.64], "Si93": [4.81, 6.66, 10.35], "Si98": [6.53, 1.75, 0.36], "Si107": [6.85, 4.24, 10.04], "La108": [1.62, 1.24, 0.28]}}], "notes_on_the_results": {"warnings": ["HSE06 often shares a hole between two O in silica, as at five of our six sites of Al there, where spin resonance finds it on one."]}}